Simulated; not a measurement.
{"formula": "Sb2O3", "space_group": "Pccn", "property": "point defect", "of": {"defect": "Te on Sb's site"}, "method": {"name": "r²SCAN supercell at one k-point, searched from several starting structures in PBEsol, relaxed in VASP, given its energies by single points in our DFT code, corrected for its size, and set against HSE06's band edges", "program": "VASP 6.6.1 for the supercells' structures, with our DFT code for their energies, our DFT code for the band edges and the permittivity, and pydefect 0.10.1 for the correction", "known_error": "Twenty donors' levels were 0.15 eV from measured ones on average, but the seven deeper than 0.1 eV were 0.4 off and the worst 1.4; formation energies were 0.5 eV off for Schottky and Frenkel pairs, nearly all in halides, and a like calculation of neutral oxygen vacancies was 0.8 eV off. All those tests but the oxygen vacancies' had VASP's energies for the supercells, and not our DFT code's. The cells weren't relaxed again in our DFT code, which would usually change the energies only slightly. A capture's relaxation and emission peak are more sensitive to that."}, "notes": ["Charges from +1 to −3 were calculated, in a supercell of 80 atoms whose images lie 10.9 Å apart. There, at one mean-value k-point, away from Γ, VASP relaxed 16 defect structures with PBEsol, and then, with r²SCAN, the best at each charge that the defect held. A relaxation stops, often at its first step in the second functional, once it is predicted to gain under 4 meV more in the first or 8 meV in the second, and that gain is counted. One that runs out of steps may have up to 50 meV left. The size correction (after Kumagai and Oba) uses a static permittivity taken as 13 to over 200 by axis. In our DFT code's perturbation theory with r²SCAN a polar vibration is too near zero in frequency to fix the permittivity, and that vibration is taken as real and very soft.", "The remaining notes are on the crystal's structure and ground state.", "The gap in r²SCAN is typically 20 to 30% too narrow, by our tests."], "caution": "Some of these results are doubtful; see the notes after them.", "values": {"host_band_gap_eV": 3.19, "stable_charges": [1, -3], "transition_levels": [{"charges": "+1/-3", "above_valence_band_eV": 2.1, "below_conduction_band_eV": 1.09}], "formation_energy_with_fermi_level_at_valence_band_top_eV": {"+1": -0.72, "-1": 3.69, "-2": 5.85, "-3": 7.7}, "formation_energy_with_fermi_level_in_mid_gap_eV": 0.87, "growth_for_these_energies": {"favours_the_defect": "most", "chemical_potentials_from_elements_at_0_K_eV": {"Te": 0.0, "Sb": -0.55}, "in_equilibrium_with": ["elemental Te", "solid SbO₂ from the Materials Project"]}, "capture_of_a_carrier": {"charge_before": -3, "captures": "hole", "zero_phonon_line_eV": 1.85, "relaxation_energy_eV": 0.76, "mean_phonon_energy_meV": 46, "huang_rhys_factor": null, "classical_barrier_to_nonradiative_capture_eV": 0.39, "emission_peak_if_radiative_eV": 1.09, "emission_width_at_300_K_eV": 0.52}}, "structure": {"cell": {"a": 5.029, "b": 12.519, "c": 5.438}, "sites": [["Sb", "8e", 0.0465, 0.1274, 0.1786], ["O", "4c", 0.25, 0.25, 0.5247], ["O", "8e", 0.152, 0.0592, 0.8567]], "relaxed_in": "r²SCAN", "starting_structure": "a measured one from the Crystallography Open Database"}, "ground_state": {"method": "r²SCAN", "program": "our DFT code", "energy_above_hull_meV_per_atom": 0, "magnetic_order": "none"}, "notes_on_the_results": {"notes": ["Aligned by the mean electrostatic potential, HSE06's valence-band top lies 0.38 eV below r²SCAN's, and its conduction-band bottom 0.20 eV above r²SCAN's, whose gap is 2.61 eV with the supercell's settings. These values leave out spin–orbit coupling, which hardly changes the ground state's gap. Unless it is said below, a deep level stays put while those edges move, so its depth changes by that edge's shift.", "The formation energies and levels are from single points in our DFT code with r²SCAN, at the same k-point, on the structures that VASP relaxed: the perfect cell's and the defect's at charges of +1, 0, −1, −2 and −3, and also as the trapped electron distorts it. The elements' energies are our DFT code's too, as the chemical potentials are. The structures, the spins, the orbitals that decide which states count and the relaxation that follows a capture are VASP's. So are r²SCAN's own gap and band edges above.", "The level (+1/−3) takes more than one electron at once (negative U), and there the charge 0 lies 0.32 eV higher with its electron self-trapped (and its self-interaction taken out), −1 lies 0.20 eV higher and −2 lies 0.26 eV higher.", "At a charge of +1, it has 3 O at 1.90 to 1.96 Å, where Sb had 3 O at 1.99 to 2.03 Å. At a charge of −3, it has 1 O at 2.07 Å, where Sb had 3 O at 1.99 to 2.03 Å (of which 2 O are now 3.22 to 3.48 Å away), and lies 1.2 Å off the site.", "At a charge of −1 it or the atoms near it can rearrange, but the best such structure that was found misses being stable by 0.20 eV where it comes nearest: it has 3 O at 2.00 to 2.33 Å, where Sb had 3 O at 1.99 to 2.03 Å (of which 1 O is now 2.98 Å away), and lies 0.6 Å off the site.", "At a charge of −3 the defect can capture a hole from the valence-band top, which frees 1.85 eV. The atoms then move, by 6.7 amu^½ Å in mass-weighted distance, and give 0.76 eV to phonons, so the emission peaks at 1.09 eV. Of that relaxation, 0.27 eV is the correction for the cell's size, mostly for the ions' polarisation beyond it. The motion and its forces are only those within the cell. By the forces that set off that motion, the phonons' mean energy is 46 meV, and so the Huang–Rhys factor is 16. That makes the band 0.44 eV wide at half its height in the cold, and 0.52 eV at 300 K. The two states' parabolas cross 0.39 eV up, which is the classical barrier to capture without light. Any error in HSE06's gap passes into these energies. This capture is at the level (−2/−3), 1.85 eV above the valence-band top and 1.35 eV below the conduction-band bottom. That isn't among the levels above, since the state at a charge of −2 misses being stable by 0.26 eV where it comes nearest. In that state, with one unpaired electron and 58% of the atoms' spin on one Te, it has 1 O at 2.01 Å, where Sb had 3 O at 1.99 to 2.03 Å (of which 2 O are now 2.87 to 3.25 Å away), and lies 1.0 Å off the site. Stiff modes rule the phonons' mean energy, and far softer ones the atoms' motion, so that Huang–Rhys factor can't be trusted. In our tests in GaN, this method's emission peaks were 0.15 to 0.9 eV too low.", "With the Fermi level at the valence-band top, the formation energy is 1.71 eV at a charge of 0. By these runs that charge is never stable.", "O₂ is taken as no richer than at 1000 K and 1 bar, and all else is at 0 K. With the Fermi level less than 0.72 eV above the valence-band top, or less than 0.63 eV below the conduction-band bottom, its energy is below zero, so it would form until it had pushed the Fermi level back.", "Only the nearest neighbours are listed, so longer bonds may be left out. HSE06 often makes so wide a gap too narrow, by a few tenths of an eV or, in the widest, by over 2 eV, so levels may lie further from one edge or both than is given, and one just inside the true gap may be missed. The edges' error also passes into the formation energies of charged states, and of those with a shallow or localised carrier.", "Another form of this crystal is 2 meV per atom lower, so this one may be unstable to a distortion that this supercell can't hold.", "The remaining notes are on the crystal's structure and ground state.", "The crystal's relaxation moved far from the starting structure."]}, "run_times": {"this_property": ["Our DFT code, r²SCAN single point, 9 runs: from 8 s (20 atoms, 36 k-points) to 2.9 min (80 atoms, 1 k-point, spin-polarised, charged cell) on 4 vCPUs, summing to 9.3 min.", "Our DFT code, HSE06 single point (20 atoms, 36 k-points): 53 s on 16 vCPUs (AMD EPYC).", "Our DFT code, r²SCAN single point with band energies, 2 runs (20 atoms, 64 k-points): 12 s (bands at 4 k-points) and 20 s (bands at 14 k-points) on 4 vCPUs.", "Our DFT code, r²SCAN DFPT Γ-point phonons, permittivity and Born charges with their ground state (20 atoms, 48 k-points, further k-points of its own for the field's response): 69 s on 16 vCPUs (AMD EPYC).", "Our DFT code, r²SCAN DFPT Γ-point phonons with their ground state (20 atoms, 160 k-points): 1.7 min on 16 vCPUs (AMD EPYC).", "pydefect, finite-size charge corrections, 27 runs: 2 to 5 s each on 4 vCPUs, summing to 1.8 min.", "Its runs, timed or not, include those on the perfect crystal, and any on an element, but not those behind its hull of competing phases."]}}